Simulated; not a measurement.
{"formula": "VNi6Rh", "space_group": "Amm2", "property": "orbital make-up of the electronic states", "method": {"name": "r²SCAN, with Löwdin's projections of the states", "program": "our DFT code", "known_error": "In our tests on 61 crystals, our DFT code and VASP agreed within 0.05 eV on a centre and 1 point on a share nine times in ten, but another choice of orbitals often changes a share by 10 to 60% of itself, and typically moves a centre by 0.1 eV, or by 0.3 for an early metal's d and 0.7 for a metal's p."}, "notes": ["Our DFT code projects the states on free atoms' orbitals, made orthogonal by Löwdin's method, and our own script averages over energy, so counts and shares are approximate.", "A shell's centre is the mean energy of the middle 80% of its filled states, over all its element's atoms, and its marks are the means around their 10% and 90% points. Its count includes its share of the bonds, so a formally empty shell has one too.", "Energies are from the Fermi level, and states are counted down to −12 eV, or −17 for V 3d. A shell may have gaps between its marks, so its centre is a mean and needn't be a level. Weight in a distant band can pull a mark far out, and the centre too.", "Densities of states are of both spins, and are converged to about 5%, except beside narrow peaks and in dips. Those at the Fermi level are averaged over about 0.1 eV, so beside a steep edge they take in its tail.", "The rest of the states lies in shells that aren't named, such as most elements' outer s, or in no orbital, as between the atoms. Most metals' empty p shells aren't projected on, so their neighbours' counts and shares take in part of that weight.", "The remaining notes are on the crystal's structure and ground state.", "r²SCAN can give a metal moments that are too large, or that the real one lacks, and can choose the wrong order."], "values": {"filled_shells": {"V 3d": {"electrons_per_atom": 3.9, "centre_eV": -2.76, "lower_mark_eV": -5.0, "upper_mark_eV": -0.7}, "Ni 3d": {"electrons_per_atom": 8.8, "centre_eV": -2.21, "lower_mark_eV": -4.2, "upper_mark_eV": -0.6}, "Rh 4d": {"electrons_per_atom": 8.3, "centre_eV": -3.58, "lower_mark_eV": -5.4, "upper_mark_eV": -0.9}}, "states_at_the_fermi_level_per_eV_per_atom": 1.23, "mean_states_per_eV_per_atom_in_ranges_from_the_fermi_level": {"−1.5 to 0 eV": 1.62, "−0.3 to 0 eV": 1.21, "0 to 0.3 eV": 1.16, "0 to 1.5 eV": 0.96}, "shares_at_the_fermi_level_percent": {"Ni 3d": 76, "V 3d": 9, "Rh 4d": 8, "the rest": 7}, "states_at_the_fermi_level_per_eV_per_atom_of_its_element": {"V 3d": 0.91, "Ni 3d": 1.26, "Rh 4d": 0.78}}, "structure": {"cell": {"a": 4.082, "b": 4.988, "c": 8.808}, "sites": [["V", "2a", 0, 0, 0], ["Ni", "2b", 0.5, 0, 0.1623], ["Ni", "2b", 0.5, 0, 0.6667], ["Ni", "4d", 0, 0.2485, 0.7505], ["Ni", "4e", 0.5, 0.2485, 0.9094], ["Rh", "2a", 0, 0, 0.5017]], "relaxed_in": "r²SCAN", "starting_structure": "a calculated one from the Alexandria database"}, "ground_state": {"method": "r²SCAN", "program": "our DFT code", "energy_above_hull_meV_per_atom": 83, "magnetic_order": "ferrimagnetic"}, "notes_on_the_results": {"notes": ["Within 1.5 eV of the Fermi level the density of states, per eV and atom and averaged over about 0.1 eV, is highest (2.52) at the lower end of that range. Within 1.5 eV of the Fermi level it is lowest (0.66) at +1.40 eV."]}, "run_times": {"this_property": ["Our DFT code, r²SCAN single point with density of states (8 atoms, 576 k-points, 3,600-point k-mesh for the density of states, spin-polarised): 2.0 min on 16 vCPUs (AMD EPYC)."]}}